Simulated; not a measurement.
{"formula": "C10H18N2S2", "space_group": "C2/c", "property": "electric field gradients and quadrupole couplings", "method": {"name": "r²SCAN+rVV10", "program": "dft", "known_error": "In our tests on 74 crystals, 83 quadrupole couplings of various elements lay typically 10% from the measured ones, and within 25% four times in five, though small ones can be far off."}, "notes": ["The gradients are for atoms at rest. Vzz is the tensor's principal value of largest size. A coupling is the size of eQVzz/h, for the isotope's tabulated quadrupole moment Q (Stone, IAEA, INDC(NDS)-0833, 2021). A site's number counts its element's sites in the structure's order.", "Our tests had no ²H, and no ¹⁴N in a molecule. Where water or a CH₃, NH₃ or NH₄ group turns, a measured coupling is an average, and can be far smaller."], "caution": "Some of these results are doubtful; see the notes after them.", "structure": {"cell": {"a": 17.688, "b": 7.072, "c": 9.41, "beta": 93.62}, "sites": [["C", "8f", 0.0378, 0.0258, 0.2159], ["C", "8f", 0.0406, 0.3573, 0.2785], ["C", "8f", 0.1473, 0.3271, 0.0355], ["C", "8f", 0.1524, 0.2089, 0.1711], ["C", "8f", 0.2071, 0.2908, 0.2864], ["H", "8f", 0.0441, 0.3576, 0.395], ["H", "8f", 0.0692, 0.4824, 0.2414], ["H", "8f", 0.1078, 0.2646, -0.0453], ["H", "8f", 0.1294, 0.4718, 0.0566], ["H", "8f", 0.1697, 0.0656, 0.1453], ["H", "8f", 0.1929, 0.4372, 0.3107], ["H", "8f", 0.2066, 0.208, 0.3844], ["H", "8f", 0.2031, 0.3362, -0.0071], ["H", "8f", 0.2646, 0.2896, 0.2505], ["N", "8f", 0.0766, 0.1875, 0.2253], ["S", "8f", 0.0665, 0.1682, 0.6336]], "relaxed_in": "r²SCAN+rVV10", "starting_structure": "a measured one from the Crystallography Open Database"}, "values": {"sites": {"C1": {"Vzz_1e21_V_per_m2": 2.71, "asymmetry": 0.46}, "C2": {"Vzz_1e21_V_per_m2": 3.26, "asymmetry": 0.34}, "C3": {"Vzz_1e21_V_per_m2": 0.77, "asymmetry": 0.61}, "C4": {"Vzz_1e21_V_per_m2": 3.46, "asymmetry": 0.46}, "C5": {"Vzz_1e21_V_per_m2": 0.69, "asymmetry": 0.23}, "H1": {"Vzz_1e21_V_per_m2": 2.64, "asymmetry": 0.05, "isotope": "2H", "quadrupole_coupling_size_MHz": 0.183, "highest_NQR_line_MHz": 0.139}, "H2": {"Vzz_1e21_V_per_m2": 2.68, "asymmetry": 0.06, "isotope": "2H", "quadrupole_coupling_size_MHz": 0.185, "highest_NQR_line_MHz": 0.142}, "H3": {"Vzz_1e21_V_per_m2": 2.7, "asymmetry": 0.03, "isotope": "2H", "quadrupole_coupling_size_MHz": 0.187, "highest_NQR_line_MHz": 0.141}, "H4": {"Vzz_1e21_V_per_m2": 2.77, "asymmetry": 0.04, "isotope": "2H", "quadrupole_coupling_size_MHz": 0.192, "highest_NQR_line_MHz": 0.146}, "H5": {"Vzz_1e21_V_per_m2": 2.6, "asymmetry": 0.06, "isotope": "2H", "quadrupole_coupling_size_MHz": 0.18, "highest_NQR_line_MHz": 0.137}, "H6": {"Vzz_1e21_V_per_m2": 2.79, "asymmetry": 0.04, "isotope": "2H", "quadrupole_coupling_size_MHz": 0.193, "highest_NQR_line_MHz": 0.146}, "H7": {"Vzz_1e21_V_per_m2": 2.77, "asymmetry": 0.03, "isotope": "2H", "quadrupole_coupling_size_MHz": 0.192, "highest_NQR_line_MHz": 0.145}, "H8": {"Vzz_1e21_V_per_m2": 2.85, "asymmetry": 0.04, "isotope": "2H", "quadrupole_coupling_size_MHz": 0.197, "highest_NQR_line_MHz": 0.149}, "H9": {"Vzz_1e21_V_per_m2": 2.76, "asymmetry": 0.03, "isotope": "2H", "quadrupole_coupling_size_MHz": 0.191, "highest_NQR_line_MHz": 0.144}, "N": {"Vzz_1e21_V_per_m2": -6.57, "asymmetry": 0.08, "Vzz_axis": "at 88° to its shortest bond (to C)", "isotope": "14N", "quadrupole_coupling_size_MHz": 3.25, "highest_NQR_line_MHz": 2.5}, "S": {"Vzz_1e21_V_per_m2": -20.2, "asymmetry": 0.87, "isotope": "33S", "quadrupole_coupling_size_MHz": 33.9, "highest_NQR_line_MHz": 19.0}}}, "ground_state": {"method": "r²SCAN+rVV10", "program": "dft", "energy_above_hull_meV_per_atom": 125, "magnetic_order": "none"}, "notes_on_the_results": {"notes": ["Among the atoms of N, Vzz lies along 2 different directions.", "By Löwdin's projections, N's p orbital along the axis of Vzz holds 1.49 electrons, and the two across it 1.18 each on average. These counts move charge from anions to cations, so they compare only between sites with like neighbours, and to about 0.03 electron. In our tests such counts followed large changes of a gradient, but not always those of about 10%.", "Where the asymmetry is near 1, Vzz's sign and axis say little.", "The remaining notes are on the crystal's structure and ground state.", "The crystal's relaxation moved far from the starting structure.", "Its volume ends 8% smaller than in the measured structure from which it began. The calculation leaves out thermal and zero-point expansion.", "In our tests on crystals of molecules, so narrow a gap in r²SCAN+rVV10 was typically 25 to 40% narrower than HSE06's, which may itself be too narrow."]}, "run_times": {"this_property": ["r²SCAN+rVV10 single point with electric field gradients (64 atoms, 80 k-points): 19 s on 16 vCPUs (AMD EPYC).", "r²SCAN+rVV10 single point (64 atoms, 80 k-points): 31 s on 16 vCPUs (AMD EPYC).", "Together these used 13 vCPU-minutes."]}}